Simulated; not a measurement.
{"formula": "PdPtS2", "space_group": "Pmna", "property": "band gap under pressure", "method": {"name": "r²SCAN, from cells of slightly less and more volume with the shape and atoms relaxed, at 0 K", "program": "dft", "known_error": "In our tests of r²SCAN on nine mostly stiff crystals without moments, the gap's dE/d ln V was on average 1.0 eV from the measured one and its dE/dP 7 meV per GPa, though a soft crystal's error per GPa can be many times that."}, "notes": ["The remaining notes are on the crystal's structure and ground state.", "The ground state's two gaps alone don't show whether spin–orbit coupling has inverted the bands."], "caution": "Some of these results are doubtful; see the notes after them.", "values": {"gap_slope_with_pressure_meV_per_GPa": 15.7, "gap_slope_with_log_volume_eV": -1.85, "least_direct_gap_slope_with_log_volume_eV": -1.85, "hydrostatic_bulk_modulus_GPa": 117}, "structure": {"cell": {"a": 6.145, "b": 4.956, "c": 4.927}, "sites": [["Pd", "2a", 0, 0, 0], ["Pt", "2c", 0.5, 0.5, 0], ["S", "4g", 0.25, 0.252, 0.25]], "relaxed_in": "r²SCAN", "starting_structure": "a calculated one, made by putting other elements into a structure from the Materials Project or the Crystallography Open Database and relaxing it with the learned potential PET-OMat"}, "ground_state": {"method": "r²SCAN", "program": "dft", "energy_above_hull_meV_per_atom": 2, "band_gap_eV": 0.24, "band_gap_with_spin_orbit_eV": 0.2, "magnetic_order": "none"}, "notes_on_the_results": {"notes": ["With 1% less and more volume (steps of 0.01 in ln V), and the shape and atoms relaxed, the pressure changes by +1.20 and −1.15 GPa, which is a bulk modulus of 117 GPa. Each 1% of volume changes a by 0.03%, b by 0.47% and c by 0.51%.", "The r²SCAN gap changes by +18 meV when squeezed and by −19 meV when stretched, so dE/d ln V is −1.85 eV and dE/dP is 15.7 meV per GPa.", "The gap stays direct, so the least direct gap has nearly the same slope.", "Spin–orbit coupling may invert the bands, and these values, which leave it out, could then be far off.", "The remaining notes are on the crystal's structure and ground state.", "In r²SCAN, a gap as narrow as this crystal's is often half the real one, or less."]}, "run_times": {"this_property": ["r²SCAN relaxation in a fixed cell, 6 runs (8 atoms, 240 k-points): from 5 s (1 step) to 9 s (3 steps) on 16 vCPUs (AMD EPYC), summing to 43 s.", "r²SCAN single point with band energies (8 atoms, 150 k-points, bands at 170 k-points): 15 s on 4 vCPUs (AMD EPYC).", "r²SCAN single point with band energies (8 atoms, 150 k-points, bands at 170 k-points): 6 s on 16 vCPUs (AMD EPYC).", "Together these used 14 vCPU-minutes."]}}